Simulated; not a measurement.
{"formula": "Cr", "space_group": "Im-3m", "property": "magnetocrystalline anisotropy and orbital moments", "method": {"name": "r²SCAN with spin–orbit coupling, by second variation with a local stand-in for r²SCAN's exchange–correlation kernel in the spins' response", "program": "dft", "known_error": "We haven't tested its orbital moments against measurements."}, "notes": ["In the calculated order, spins are opposed in all of the Cr–Cr pairs at 2.56 Å and in none at 2.96 Å. The real crystal's pattern can be another.", "Orbital moments are means over a site's atoms, within atomic spheres, in second variation, and positive where parallel to the atom's spin.", "The finest k-mesh has 1,458 points, with 29 empty bands and a smearing of 0.1 eV.", "The remaining notes are on the crystal's structure and ground state.", "r²SCAN can give a metal moments that are too large, or that the real one lacks, and can choose the wrong order.", "r²SCAN's large moments on Cr made several metals' volumes over 5% too large in our tests."], "caution": "The crystal's structure or ground state is in some doubt; see the notes after the results.", "values": {"anisotropy_constant_MJ_per_m3": null, "orbital_moments_μB": {"spins along a": {"Cr": -0.013}}}, "structure": {"cell": {"a": 2.961}, "sites": [["Cr", "2a", 0, 0, 0]], "relaxed_in": "r²SCAN", "starting_structure": "a measured one from the Crystallography Open Database"}, "ground_state": {"method": "r²SCAN", "program": "dft", "energy_above_hull_meV_per_atom": 0, "magnetic_order": "antiferromagnetic"}, "notes_on_the_results": {"notes": ["Spin–orbit coupling is added to the collinear state by second variation. In r²SCAN the spin moments within atomic spheres are Cr ±2.51 μB.", "The crystal and its order are cubic, so to second order in the coupling no direction is favoured. The fourth-order constant that is left isn't calculated. In a metal it is usually some hundredths of a MJ/m³, but can be much more where an atom has a large orbital moment.", "The remaining notes are on the crystal's structure and ground state.", "Its volume ends 8% larger than in the measured structure from which it began, which is beyond the usual error.", "Learned potentials relaxed some other structures of this formula and put them higher, and DFT didn't calculate them, so one may still be lower."]}, "run_times": {"this_property": ["r²SCAN single point with force-theorem magnetic anisotropy (2 atoms, 1,458 k-points, spin-polarised): 3 s on 4 vCPUs (AMD EPYC)."]}}